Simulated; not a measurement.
{"formula": "SrNiAgGe2", "space_group": "I-4m2", "property": "optical response and colour of a metal", "method": {"name": "r²SCAN", "program": "dft", "known_error": "In our tests on 21 metals, its reflectance near 633 nm missed the measured one by 4 percentage points in the median, but by 19 to 28 in copper, TiN and AuAl₂, and in an earlier test by 38 in VN."}, "notes": ["The spectrum is that of independent particles, without local fields or spin–orbit coupling. The free electrons' damping isn't calculated, but taken as 0.1 eV. The transitions between bands are smeared by 0.1 eV, and their lifetimes, which would smooth peaks and dips, are left out.", "A reflectance is a flat surface's at normal incidence, and the colour is that of its mirror reflection in daylight. They and ε are means over polarisations. The film is free-standing and has that mean ε, and the sunlight is AM1.5G. The sphere is far smaller than the wavelength, and a value for a range is a mean over photon energy. The dip is the lowest clear local minimum from 390 to 750 nm, and its place is only rough.", "r²SCAN puts the filled d bands of Ag too high, so any transitions from them begin too low, in a true metal by some tenths of an eV.", "The lowest plasmon is taken as the first energy at which ε₁ rises through zero with an ε₂ under 2, or under 5 if that zero is sharp. The strongest peak of energy loss can lie far higher. Over 8 eV ε₁ often grazes zero, so the plasmon can be many eV wide, and another zero could have counted. Its energy hasn't been tested against measurement."], "structure": {"cell": {"a": 4.347, "c": 10.315}, "sites": [["Sr", "2a", 0, 0, 0], ["Ni", "2c", 0, 0.5, 0.25], ["Ag", "2d", 0, 0.5, 0.75], ["Ge", "4e", 0, 0, 0.3745]], "relaxed_in": "r²SCAN", "starting_structure": "a calculated one from the Open Quantum Materials Database"}, "values": {"unscreened_plasma_energy_of_free_electrons_eV": 5.01, "least_unscreened_plasma_energy_over_polarisations_eV": 4.66, "polarisation_of_plasmon_and_onset": "along c", "lowest_plasmon_eV": 13.54, "interband_onset_eV": null, "reflectance_percent": {"450 nm": 48, "550 nm": 40, "633 nm": 35, "650 nm": 36}, "permittivity_at_633_nm": {"ε1": 1.6, "ε2": 8.3}, "dip_in_reflectance": {"wavelength_nm": 610, "reflectance_percent": 34}, "interband_ε2": {"0.5 eV": 35, "0.75 eV": 18, "1 eV": 13, "1.25 eV": 11, "1.5 eV": 9.7, "2 eV": 8.0, "3 eV": 11, "5 eV": 6.9}, "colour_CIELAB": {"L*": 69, "a*": -2, "b*": -9, "C*": 10}, "sunlight_absorbed_by_an_opaque_piece_percent": 45, "daylight_through_a_10_nm_film_percent": 38, "width_of_hyperbolic_range_eV": 0.0, "absorption_of_a_small_sphere_in_water_um2_per_um3": {"400 to 700 nm": 18, "700 to 1350 nm": 11}, "mean_interband_ε2_from_800_to_2500_nm": 15}, "ground_state": {"method": "r²SCAN", "program": "dft", "energy_above_hull_meV_per_atom": 107, "magnetic_order": "none"}, "notes_on_the_results": {"notes": ["The free electrons' plasma energy is 5.01 eV (4.7 across c and 5.6 along c). The plasmon is given for light polarised along c, where the crystal conducts best. That polarisation's ε₁ first rises through zero at 1.87 eV, but with an ε₂ of 10 that is too damped to count as a plasmon. The lowest zero that is sharp, or has little loss, is the plasmon at 13.54 eV.", "Up to 8 eV, the mean ε₂ of the transitions between bands has a local peak of 14 at 2.7 eV. For light polarised along c, the ε₂ of the transitions between bands is already over 1 at 0.3 eV, the lowest energy that is looked at, so no onset is given. A clear window, in which it stays under 1 just above the plasmon, is looked for only where the plasmon lies under 5 eV.", "At 633 nm, by axis, ε is 2.2 + 6.8i across c and 0.64 + 11i along c. Depending on the polarisation, it reflects 31% across c and 43% along c, a contrast of 12 points.", "Between 0.5 and 5 eV, a small sphere of it in water absorbs with its most prominent peak at 3.56 eV, where its cross-section for each volume is 51 μm² per μm³ and ε is −2.2 + 4.4i for the polarisation that absorbs most. The sphere's plasmon needs ε₁ near −3.5 and a small ε₂.", "From 2.35 eV to 3.21 eV, ε₁ is negative for one polarisation and positive for another, and that is the widest of several such stretches. But to count as hyperbolic it has to be larger in size than ε₂ in both, and no such range is 0.05 eV wide. Within that stretch it comes nearest at 2.71 eV, where ε is 4.9 + 14i across c and −4.4 + 13i along c."]}, "run_times": {"this_property": ["r²SCAN single point with independent-particle optics (5 atoms, 600 k-points, 78 bands, k·p interpolation between the k-points): 69 s on 4 vCPUs (Intel Xeon)."]}}